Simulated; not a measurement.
{"formula": "NaFeIO6", "space_group": "P312", "property": "magnetic ground state among collinear orders", "method": {"name": "r²SCAN", "program": "dft", "known_error": "On insulators without a U in our tests, it told rightly whether a magnet has a net moment or is an antiferromagnet in 124 of 135, missed measured ordered moments by 0.4 μB on average, and gave an order to 9 of 22 that really have none. Its competing phases and elements may have used any of our builds. Put on one zero, their energies agreed within 0.13 meV per atom in nine of ten, but about one magnetic run in fifty ended in another state."}, "notes": ["The moments are spins alone, and a site's is that within a sphere whose radius is about 0.4 of its atom's shortest bond.", "The values with spin–orbit coupling rest on a further run, with no atom moved and the spins started along c. All the others leave it out."], "caution": "Some of these results are doubtful; see the notes after them.", "structure": {"cell": {"a": 4.985, "c": 5.159}, "sites": [["Na", "1a", 0, 0, 0], ["Fe", "1d", "1/3", "2/3", 0.5], ["I", "1f", "2/3", "1/3", 0.5], ["O", "6l", 0.3785, -0.0026, 0.7052]], "relaxed_in": "r²SCAN", "starting_structure": "a calculated one, made by putting other elements into a structure from the Materials Project or the Crystallography Open Database and relaxing it with the learned potential PET-OMat"}, "values": {"magnetic_order": "ferromagnetic", "net_moment_μB_per_formula_unit": 2.0, "magnetisation_T": 0.21, "site_moments_μB": {"Fe": 1.66}, "with_spin_orbit": {"sizes_of_spin_moments_μB": {"Fe": 1.66}, "net_spin_moment_μB_per_formula_unit": 2.0}, "without_it_on_the_same_k_points": {"sizes_of_spin_moments_μB": {"Fe": 1.66}, "net_spin_moment_μB_per_formula_unit": 2.0}, "list_of_orders": [{"order": "spins opposed in none of the Fe–Fe pairs at 4.98 Å and all at 5.16 Å", "energy_meV_per_magnetic_atom": -0.2}, {"order": "parallel spins", "energy_meV_per_magnetic_atom": 0}, {"order": "spins opposed in 2/3 of the Fe–Fe pairs at 4.98 Å and all at 5.16 Å (3.1 μB on Fe)", "energy_meV_per_magnetic_atom": 571}, {"order": "spins opposed in 2/3 of the Fe–Fe pairs at 4.98 Å and none at 5.16 Å (3.1 μB on Fe)", "energy_meV_per_magnetic_atom": 574}]}, "ground_state": {"method": "r²SCAN", "program": "dft", "energy_above_hull_meV_per_atom": 13}, "notes_on_the_results": {"notes": ["By their coarse meshes of k-points, the list's energies can be several meV off.", "The magnetic order is undecided, since the lowest states are too close to rank with confidence.", "No state is clearly lower than this one, of those found from 13 collinear starts and from another calculation's result. The list's distances and energies, per Fe, are from rougher runs with fewer k-points, on one structure close to the final one. With the two compared states relaxed and with the full k-points, the best other state lies 0.2 meV per Fe lower. That is so slight that parallel spins are shown by convention. In the rougher runs, an opposed order at −0.2 meV per Fe has a gap in r²SCAN that is 0.08 eV wider than parallel spins'. In the list, the states at +571 and +574 are metals.", "Parallel spins end 359 meV per Fe lower from a later start than from an earlier one, which may come from another structure, other moments or another filling of the orbitals.", "Without a U, the gap in r²SCAN of a compound with moments on an open d shell can be several times too narrow.", "The search for the ground state also went on from the structure and moments of another calculation of this crystal, which had ended lower than its usual starts, and whose times aren't counted here. That calculation began from the same starting structure."]}}